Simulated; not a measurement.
{"title": "Diffusion of Os through W, by vacancies", "series": ["Guests in W, on the host's site", "Os in elemental metals, on the host's site"], "method": "Plane-wave PAW DFT in our DFT code, in a neutral periodic cell of the ideal crystal, of fixed size, at 0 K, with no zero-point energy or spin–orbit coupling. The learned potential PET-OMat-S 1.0 proposed starting structures, and gives none of the values. r²SCAN relaxed them with quicker settings: a 2×2×2 k-mesh, a smearing of 0.2 eV, coarser grids, larger cores for a host's late metals, and plane waves that fade out around 390 eV. r²SCAN's energies are single points at those structures, on a 5×5×5 mesh (interpolated from a coarser one) with that cutoff at 570 eV and a search for lower electronic and magnetic states, and are extrapolated from a smearing of 0.1 eV to none. PBEsol, RPBE and optB86b-vdW gave single points on the coarse mesh, with spin only where r²SCAN has moments and with those structures stretched to each one's own lattice, and take r²SCAN's correction for the mesh.", "search": "The potential found 3 forms and tried 17 paths between them. r²SCAN then made 4 relaxations, screened the saddles that could matter by single points, and made 3 climbing-image elastic bands, from bent starts. No saddle's vibrations were calculated. The search allows one vacancy, within 5.0 Å of the guest, and at most one host atom on a wrong site, so it leaves out clusters of vacancies. This is diffusion through the perfect lattice, while in a real film grain boundaries are often much faster.", "definitions": "The migration barrier is the highest saddle of the lowest path found on which the guest can travel without end, over the defect's lowest form. The pair has to travel as a whole, so the vacancy must also get round the guest, or leave it and come back. A binding energy is positive where the two attract. The activation energies are the highest saddle over the lone guest on its site, with and without the cost of making the vacancy, and hold at low temperature while few guests are paired. But where a vacancy costs less than the binding energy, most guests on these sites are paired in equilibrium, so the one with equilibrium vacancies counts from the pair, and equals the migration barrier. Clusters aren't allowed for. A guest that prefers another sort of site has to pay that difference too. A removed host atom joins the host. A relaxation volume is by how much the defect would swell a free crystal, and directions are on the conventional cell's three axes.", "known_errors": "Against measurements, the main method's activation energies were 7% off on average (0.23 eV, and at worst 32% too low, for Pt in Pt) for self-diffusion in 9 metals, and 6% off on average (0.22 eV, and at worst 17% too high, for Al in Zr) for 14 solutes in Ni, W, Ti and Zr. Differences between guests in one host were off by 0.28 eV, which is 74% of their mean size, and 10 of the 11 over 0.3 eV had the right sign. That misses our mark for the differences. The barrier wasn't checked apart from the other terms. In tests, a final mesh 1.6 times as dense moved 9 barriers by 0.01 eV on average (0.4% of their size, and 0.03 eV at most), and 21 vacancies' formation energies by 0.03 eV on average (1.4% of their size, and 0.13 eV at most). Cells of twice the size moved 14 barriers by 0.09 eV on average (3.0% of their size, and 0.39 eV at most), and 12 vacancies' formation energies by 0.07 eV on average (2.3% of their size, and 0.29 eV at most). VASP in our DFT code's place moved 7 barriers by 0.01 eV on average (0.3% of their size, and 0.02 eV at most), and 4 vacancies' formation energies by 0.01 eV on average (0.3% of their size, and 0.02 eV at most). The search can miss a lower path or form. Of 53 routes that a test searched again, twice as hard and with other potentials, 4 ended with a saddle or a resting form over 0.1 eV lower, and 2 with one that much higher, by up to 23% of the barrier. Binding energies are less sure in proportion. The denser mesh moved 7 of them by 0.03 eV on average (9% of their size, and 0.06 eV at most), and the larger cells moved 10 by 0.04 eV (10%, and 0.14 eV at most).", "host": {"name": "W", "structure": "body-centred cubic", "space_group": "Im-3m (229)", "r²SCAN lattice constants, Å": [3.169, 3.169, 3.169], "r²SCAN bulk modulus, GPa": 319, "supercell": "108 sites, at least 13.44 Å from their images"}, "values": {"migration barrier, eV": {"r²SCAN": 1.77, "PBEsol": 1.63, "RPBE": 1.56, "optB86b-vdW": 1.6}, "vacancy's formation energy, eV": {"r²SCAN": 3.61, "PBEsol": 3.42, "RPBE": 3.24, "optB86b-vdW": 3.28}, "activation energy with equilibrium vacancies, eV": {"r²SCAN": 4.85, "PBEsol": 4.55, "RPBE": 4.32, "optB86b-vdW": 4.39}, "binding energy of the lowest pair, eV": {"r²SCAN": 0.52, "PBEsol": 0.5, "RPBE": 0.48, "optB86b-vdW": 0.49}, "activation energy at a fixed concentration of vacancies, eV": {"r²SCAN": 1.24, "PBEsol": 1.13, "RPBE": 1.08, "optB86b-vdW": 1.11}, "r²SCAN binding energy of a pair 4.48 Å apart, partly with the quicker settings, eV": 0.08, "the path's highest hop that moves the guest": {"in which": "the guest moves 2.78 Å", "its top over the lowest pair, eV": {"r²SCAN": 1.66, "PBEsol": 1.46, "RPBE": 1.42, "optB86b-vdW": 1.39}}, "directions": "That barrier is for travel in all three dimensions.", "agreement": "r²SCAN, PBEsol, RPBE and optB86b-vdW put the migration barrier from 1.56 to 1.77 eV, a spread of 12% of r²SCAN's value."}, "rates": {"about": "Each is log₁₀ of a rate in s⁻¹, as ν exp(−E/kT) with that functional's energy. ν is 2.5 THz, the frequency in a sine-shaped well of the limiting hop's r²SCAN height, length and mass. That leaves out the entropy and the number of equivalent hops, which can add two or more decades, and an error of 0.1 eV is 0.75 decades at 400 °C.", "one pair's passages over the highest saddle": {"100 °C": {"r²SCAN": -11.5, "PBEsol": -9.6, "RPBE": -8.7, "optB86b-vdW": -9.2}, "400 °C": {"r²SCAN": -0.8, "PBEsol": 0.2, "RPBE": 0.7, "optB86b-vdW": 0.4}, "800 °C": {"r²SCAN": 4.1, "PBEsol": 4.7, "RPBE": 5.1, "optB86b-vdW": 4.9}}, "one guest atom's, with equilibrium vacancies": {"100 °C": {"r²SCAN": -53.1, "PBEsol": -49.0, "RPBE": -45.9, "optB86b-vdW": -46.9}, "400 °C": {"r²SCAN": -23.9, "PBEsol": -21.7, "RPBE": -19.9, "optB86b-vdW": -20.5}, "800 °C": {"r²SCAN": -10.4, "PBEsol": -9.0, "RPBE": -7.9, "optB86b-vdW": -8.2}}}, "the lowest form, in r²SCAN": {"form": "The guest is on a site of W, 0.02 Å from its centre. Empty site: W (2.8 Å from the guest).", "guest's nearest atoms' distances, Å": {"W": [2.7, 2.73, 2.73, 2.73, 2.73, 2.74, 2.74, 3.14, 3.15, 3.15, 3.15, 3.15, 3.15]}, "guest's Bader charge, e": -1.08, "guest's Bader volume, Å³": 19.8, "guest's moment, μB": 0.0, "relaxation volume, Å³": -7.0, "atoms around the guest (x y z from it, Å)": "W 1.57 1.56 1.56; W -1.59 1.54 -1.60; W -1.59 -1.60 1.54; W 1.54 -1.59 -1.59; W -1.60 1.57 1.57; W 1.57 1.57 -1.61; W 1.57 -1.61 1.57; W -3.14 -0.03 -0.03; W 0.00 3.15 -0.01; W 0.00 -0.01 3.15; W -0.02 -0.03 -3.15; W -0.03 -3.15 -0.03; W 3.15 -0.01 -0.01"}, "the highest saddle, in r²SCAN": {"on a hop in which": "an atom of W moves 2.67 Å", "that atom's nearest atoms' distances, Å": {"W": [2.64, 2.64, 2.7, 2.7, 2.72, 3.23, 3.31, 3.32], "Os": [2.66]}, "guest's nearest atoms' distances, Å": {"W": [2.66, 2.71, 2.72, 2.72, 2.72, 2.73, 2.81, 2.81, 3.11, 3.11, 3.12, 3.15, 3.15]}, "guest's Bader charge, e": -1.18, "guest's Bader volume, Å³": 19.0, "guest's moment, μB": 0.0, "relaxation volume, Å³": -6.5, "atoms around the guest (x y z from it, Å)": "W 0.66 -2.49 -0.67; W -1.58 1.54 1.58; W 1.59 1.52 -1.59; W -1.58 1.53 -1.60; W 1.60 1.53 1.58; W -1.54 -1.65 1.54; W -1.63 -1.61 -1.62; W 1.61 -1.62 1.64; W 3.11 -0.09 -0.03; W 0.01 3.11 0.00; W 0.03 -0.09 -3.12; W -3.15 -0.04 0.00; W 0.00 -0.04 3.15"}, "path": {"about": "Energies here are r²SCAN's with the quicker settings, over form A, which is the lowest with the final ones. These hops can be repeated without end, and each round advances the guest by 1.58 Å along [0 0 1] on average.", "forms": {"A": {"energy, eV": 0.0, "form": "The guest is on a site of W, 0.02 Å from its centre. Empty site: W (2.8 Å from the guest)."}, "B": {"energy, eV": 0.18, "form": "The guest is on a site of W, 0.04 Å from its centre. Empty site: W (3.1 Å from the guest)."}}, "hops": [{"from": "A", "to": "B", "in which": "an atom of W moves 2.67 Å", "top, eV": 1.74}, {"from": "B", "to": "A", "in which": "an atom of W moves 2.67 Å", "top, eV": 1.74}, {"from": "A", "to": "A", "in which": "the guest moves 2.78 Å", "top, eV": 1.62}]}, "run_times": ["r²SCAN relaxation of the perfect supercell, in our DFT code (108 atoms): 88 s on 16 vCPUs (AMD EPYC).", "r²SCAN single points at the full cutoff, on the fine mesh with a search for lower electronic states, and on the coarse mesh, in our DFT code, 6 runs (107 to 108 atoms): 48 to 60 s each on one H100.", "single points in PBEsol, RPBE, optB86b-vdW, in our DFT code, 4 runs (107 to 108 atoms): 12 to 23 s each on one H100.", "relaxations of a reference crystal or molecule in each functional, in our DFT code, 4 runs (1 to 2 atoms): 9 to 20 s each on 8 vCPUs (AMD EPYC).", "a search for forms and paths with the learned potential PET-OMat-S 1.0, which only proposes structures (107 atoms): 204 s on 8 vCPUs (AMD EPYC).", "a stretch of the search for the lowest path, which is many r²SCAN relaxations and elastic bands, in our DFT code (107 atoms): 105 s on one H100.", "a search for single sites' forms with the learned potential PET-OMat-S 1.0, which only proposes structures, 2 runs (107 to 108 atoms): 47 to 94 s each on 4 vCPUs (AMD EPYC).", "r²SCAN relaxations of one site, in our DFT code, 2 runs (107 to 108 atoms): 191 to 293 s each on 8 vCPUs (AMD EPYC, AMD EPYC 9755)."]}